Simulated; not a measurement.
{"formula": "K2ReOBr5", "space_group": "I4mm", "property": "spin–orbit splittings at the band edges", "method": {"name": "r²SCAN with spin–orbit coupling", "program": "dft", "known_error": "In our tests on 11 semiconductors with no atom heavier than tellurium, r²SCAN's split-off energies were typically 5% under the measured ones (in Carrier and Wei, arXiv:cond-mat/0403409), while its gaps are usually too narrow, and its spin splittings have had only one test against measurement (Sakano et al., arXiv:1205.3005)."}, "notes": ["The bands, and so the gap, were made self-consistent with spin–orbit coupling, with no atom moved.", "Coordinates of k are in the reciprocal axes of the conventional cell."], "caution": "The crystal's structure or ground state is in some doubt; see the notes after the results.", "structure": {"cell": {"a": 7.535, "c": 9.045}, "sites": [["K", "4b", 0, 0.5, 0], ["Re", "2a", 0, 0, 0.2247], ["O", "2a", 0, 0, 0.0395], ["Br", "2a", 0, 0, 0.5115], ["Br", "8c", 0.2375, 0.2375, 0.2488]], "relaxed_in": "r²SCAN+rVV10", "starting_structure": "a calculated one from the Alexandria database"}, "values": {"r²SCAN_gap_without_the_coupling_eV": 1.03, "r²SCAN_gap_with_the_coupling_eV": 0.94, "valence_top_at": "zone-boundary point k = (0.5, 0.5, 0.5)", "conduction_bottom_at": "Γ", "valence_spin_splitting_meV": 0, "conduction_spin_splitting_meV": 0, "conduction_spin_splitting_coefficient_α_eV_Å": "under 0.05"}, "ground_state": {"method": "r²SCAN+rVV10", "program": "dft", "energy_above_hull_meV_per_atom": 68, "magnetic_order": "none"}, "notes_on_the_results": {"notes": ["Without the coupling, neither edge is a threefold level that lies clear of the other bands, so no split-off energy is given.", "Spins at the valence edge: the band's two branches lie within 1 meV of each other. The edge is a valley away from the k-points at which time reversal makes them meet, so it has no linear coefficient.", "Spins at the conduction edge: the band's two branches lie within 1 meV of each other. Near Γ they have no splitting that is linear in k, or one with a coefficient under 0.05 eV Å. The fit gives about 0.047, which is too small to be resolved here.", "The remaining notes are on the crystal's structure and ground state.", "At its size, the gap in r²SCAN+rVV10 is typically 20 to 40% too narrow, by our tests, and can be under half the real one."]}, "run_times": {"this_property": ["r²SCAN single point, 2 runs (9 atoms): 7 s (45 k-points) and 21 s (144 k-points) on 4 vCPUs (Intel Xeon).", "r²SCAN single point with band energies, 2 runs (9 atoms, 45 k-points): 18 s (bands at 14 k-points) and 25 s (bands at 37 k-points) on 4 vCPUs (Intel Xeon).", "r²SCAN+SOC single point with band energies (9 atoms, 45 k-points, with a search for the band edges over many further k-points): 36 s on 16 vCPUs (Intel Xeon).", "Together these used 14 vCPU-minutes."]}}